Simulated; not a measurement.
{"formula": "FrNbOBr4", "space_group": "C2", "property": "spin–orbit splittings at the band edges", "method": {"name": "r²SCAN with spin–orbit coupling", "program": "dft", "known_error": "In our tests on 11 semiconductors with no atom heavier than tellurium, r²SCAN's split-off energies were typically 5% under the measured ones (in Carrier and Wei, arXiv:cond-mat/0403409), while its gaps are usually too narrow, and its spin splittings have had only one test against measurement (Sakano et al., arXiv:1205.3005)."}, "notes": ["The bands, and so the gap, were made self-consistent with spin–orbit coupling, with no atom moved.", "Coordinates of k are in the reciprocal axes of the conventional cell.", "The remaining notes are on the crystal's structure and ground state.", "Nearly all the compounds of Fr from which the hull is built are copies of like elements' compounds, so a missing competing phase is likelier than usual.", "The gap of a halide in r²SCAN+rVV10 is typically 25 to 35% too narrow, by our tests.", "With spin–orbit coupling a gap in r²SCAN+rVV10 is usually too narrow, so it needn't be nearer the real one than the gap without."], "values": {"r²SCAN_gap_without_the_coupling_eV": 2.12, "r²SCAN_gap_with_the_coupling_eV": 1.97, "valence_top_at": "near k = (0.09, 0, −0.04)", "conduction_bottom_at": "near k = (0.58, 0, 0.06)", "valence_spin_splitting_meV": 37, "valence_spin_splitting_coefficient_α_eV_Å": 0.42, "conduction_spin_splitting_meV": 16}, "structure": {"cell": {"a": 12.949, "b": 4.074, "c": 8.548, "beta": 110.8}, "sites": [["Fr", "2a", 0, 0, 0], ["Nb", "2b", 0, 0.4272, 0.5], ["O", "2b", 0, 0.998, 0.5], ["Br", "4c", 0.1418, 0.5067, 0.3616], ["Br", "4c", 0.1553, 0.5018, 0.7871]], "relaxed_in": "r²SCAN+rVV10", "starting_structure": "a guess, made by putting other elements into another crystal's structure, with its cell estimated from like compounds, by learned potentials and a fit to DFT's volumes"}, "ground_state": {"method": "r²SCAN+rVV10", "program": "dft", "energy_above_hull_meV_per_atom": 10, "magnetic_order": "none"}, "notes_on_the_results": {"notes": ["Without the coupling, the valence edge at the zone-boundary point k = (1, 0, −0.5) has three levels within 414 meV. With it, the second pair of levels there lies 192 meV lower than the first, and the third 501 meV lower. The closest fit to one threefold level has a split-off energy of 247 meV. That doesn't count as a value, since levels so far apart may be unrelated, and fit by chance.", "Without the coupling, the conduction edge isn't a threefold level that lies clear of the other bands, so it gets no split-off energy.", "Spins at the valence edge: the band's two branches lie 37 meV apart. The edge lies 0.047 Å⁻¹ from Γ, where time reversal makes them meet, and 9.7 meV higher than the band there. Near Γ they part by 2αk, with a linear coefficient α of 0.42 eV Å along [1 0 0] and next to nothing across it. The spins keep mostly to one axis, along [1 0 −3]. Their component along it makes up 99% of their squared length, with each direction of k weighted by its splitting squared. Rashba's pattern makes up 35% of the spins' squared length, with the same weights.", "Spins at the conduction edge: the band's two branches lie 16 meV apart, with their spins roughly along [1 0 0]. The edge is a valley away from the k-points at which time reversal makes them meet, so it has no linear coefficient. Of such points the band comes nearest to the edge at the zone-boundary point k = (1, 0, 0), 7.5 meV higher, near which its branches part by 2αk, with α of 0.05 eV Å roughly along [3 0 2] and next to nothing across it."]}, "run_times": {"this_property": ["r²SCAN single point, 2 runs (7 atoms): 11 s (200 k-points) and 16 s (60 k-points) on 4 vCPUs.", "r²SCAN single point with band energies, 2 runs (7 atoms, 60 k-points): 28 s (bands at 26 k-points) and 42 s (bands at 88 k-points) on 4 vCPUs (Intel Xeon).", "r²SCAN+SOC single point with band energies (7 atoms, 60 k-points, with a search for the band edges over many further k-points): 2.3 min on 16 vCPUs (Intel Xeon).", "Together these used 43 vCPU-minutes."]}}